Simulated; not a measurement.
{"formula": "Ho(SO4)F", "space_group": "Pnma", "property": "refractive index and optical absorption", "method": {"name": "r²SCAN by independent particles, moved to HSE06's gap, without excitons, local fields, phonons or spin–orbit coupling", "program": "our DFT code", "known_error": "We have no test with 4f electrons held in the core, and in our tests on 54 other crystals with direct gaps over 1.2 eV, it missed the refractive index measured below the gap by 3% on average."}, "notes": ["The 4f electrons of Ho are held in the core, so every transition from or to them is missing, and the real crystal can absorb light below these onsets.", "The onsets share the error of HSE06's gap. In our tests on 19 crystals other than halides to which it gave over 6 eV, HSE06 missed the measured gap, mostly an edge of absorption, by 0.65 eV on average, and was usually too narrow.", "Coordinates of k are in the reciprocal axes of the conventional cell.", "The remaining notes are on the crystal's structure and ground state.", "Ho is calculated as trivalent, with its 4f electrons held in the core, so their moment and levels are left out. Its PAW file is pslibrary's, regenerated with an added f projector that was set by agreement with VASP.", "The gap in r²SCAN is usually too narrow, but the 4f levels that are left out, above all Pr's and Tb's, can really lie inside a wide gap, and make the real one narrower still."], "values": {"refractive_index_at_long_wavelengths": 1.63, "electronic_permittivity": 2.65, "refractive_index_at_589_nm": 1.64, "refractive_index_at_589_nm_by_polarisation": {"along a": 1.65, "along b": 1.62, "along c": 1.65}, "birefringence_at_long_wavelengths": 0.029, "birefringence_at_589_nm": 0.03, "abbe_number": 79, "onset_of_direct_absorption_at_1_per_μm_eV": 8.29, "onset_above_band_gap_eV": 0.06, "onset_of_direct_absorption_at_10_per_μm_eV": 8.68, "direct_absorption_at_589_nm_per_μm": 0, "efficiency_of_an_ideal_solar_cell_0.5_μm_thick_by_direct_absorption_percent": 0.0}, "structure": {"cell": {"a": 8.266, "b": 6.894, "c": 6.345}, "sites": [["Ho", "4c", 0.0512, 0.25, 0.1503], ["S", "4c", 0.4056, 0.25, 0.8136], ["O", "4c", 0.0189, 0.25, 0.5108], ["O", "4c", 0.2379, 0.25, 0.8817], ["O", "8d", 0.0628, 0.5806, 0.1719], ["F", "4c", 0.2918, 0.25, 0.2972]], "relaxed_in": "r²SCAN", "starting_structure": "a guess, made by putting other elements into another crystal's structure, and relaxing or resizing it with learned potentials"}, "ground_state": {"method": "r²SCAN", "program": "our DFT code", "energy_above_hull_meV_per_atom": 0, "magnetic_order_without_4f_moments": "none"}, "notes_on_the_results": {"notes": ["Every transition is moved up by 1.24 eV, which makes the least direct gap 8.29 eV, as in HSE06. The band gap in HSE06 is 8.24 eV, and without phonons nothing is absorbed between the two.", "The transition across r²SCAN's least direct gap, at a point near k = (0, 0.2, 0), is allowed: its Kane energy 2|p|²/m is 1.15 eV, as a mean over polarisations (3.4 along a, 0.00 along b and 0.00 along c).", "Some polarisation reaches 1 per μm at 8.29 eV, and at 8.54 eV all of them do, a spread of 0.24 eV. By axis, it is first reached at 8.29 eV along a, 8.41 eV along b and 8.54 eV along c.", "Up to 15 eV, the mean ε₂, smoothed by 0.1 eV, has peaks of 2.1 at 9.2 eV and 3.8 at 12.2 eV."]}, "run_times": {"this_property": ["Our DFT code, HSE06 single point with band energies (28 atoms, 3×3×3 k-mesh, bands at 8 k-points): 4.7 min on 16 vCPUs (Intel Xeon).", "Our DFT code, r²SCAN single point with independent-particle optics (28 atoms, 48 k-points, 24-point k-mesh for the optics, 207 bands, k·p interpolation between the k-points): 2.8 min on 4 vCPUs (Intel Xeon).", "Our DFT code, r²SCAN single point with independent-particle optics (28 atoms, 48 k-points, 1 k-point for the optics, 80 empty bands): 61 s on 4 vCPUs (Intel Xeon).", "Together these used 90 vCPU-minutes."]}}